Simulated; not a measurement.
{"formula": "Ba3Fe2IrO9", "space_group": "P-3m1", "property": "band gap and magnetic moments under pressure", "method": {"name": "r²SCAN+U (U = 2.5 eV on Fe), from cells of slightly less and more volume with the shape and atoms relaxed, at 0 K", "program": "dft", "known_error": "In our tests of r²SCAN on nine mostly stiff crystals without moments, the gap's dE/d ln V was on average 1.0 eV from the measured one and its dE/dP 7 meV per GPa, though a soft crystal's error per GPa can be many times that, and those tests say nothing of a magnet's slopes."}, "notes": ["The slopes leave out spin–orbit coupling, which can change them.", "The remaining notes are on the crystal's structure and ground state.", "The magnetic orders were compared without spin–orbit coupling, which is strong on Ir, and can change which is lowest.", "r²SCAN+U can choose the wrong magnetic order, or give one to a crystal that really has none."], "caution": "Some of these results are doubtful; see the notes after them.", "values": {"gap_slope_with_pressure_meV_per_GPa": -6.8, "gap_slope_with_log_volume_eV": 0.96, "least_direct_gap_slope_with_log_volume_eV": 0.96, "log_moment_slope_with_log_volume": 0.03, "hydrostatic_bulk_modulus_GPa": 141}, "structure": {"cell": {"a": 5.705, "c": 7.004}, "sites": [["Ba", "1a", 0, 0, 0], ["Ba", "2d", "1/3", "2/3", 0.3348], ["Fe", "2d", "1/3", "2/3", 0.8558], ["Ir", "1b", 0, 0, 0.5], ["O", "3e", 0.5, 0, 0], ["O", "6i", 0.1612, 0.8388, 0.6597]], "relaxed_in": "r²SCAN+U (U = 2.5 eV on Fe)", "starting_structure": "a calculated one from the Alexandria database"}, "ground_state": {"method": "r²SCAN+U", "program": "dft", "energy_above_hull_meV_per_atom": 9, "band_gap_eV": 0.73, "band_gap_with_spin_orbit_eV": 0.64, "magnetic_order": "antiferromagnetic"}, "notes_on_the_results": {"notes": ["With 2% less and more volume (steps of 0.02 in ln V), and the shape and atoms relaxed, in the same magnetic order, the pressure changes by +2.98 and −2.67 GPa, which is a bulk modulus of 141 GPa. Each 1% of volume changes a by 0.33% and c by 0.35%.", "The r²SCAN+U gap changes by −19 meV when squeezed and by +19 meV when stretched, so dE/d ln V is 0.96 eV and dE/dP is −6.8 meV per GPa.", "The gap stays direct, so the least direct gap has nearly the same slope.", "The integral of the spin density's size, which is 0.80 μB per atom, changes by −0.06% when squeezed and by +0.04% when stretched, so d ln m/d ln V is 0.03.", "A slope of under 1 eV in the volume is within the method's error, so even its sign is unsure.", "The remaining notes are on the crystal's structure and ground state.", "The crystal lies 9 meV per atom above another structure of this formula, one built by analogy with a form of Ba₃Fe₂TiO₉, in space group P6_3mc.", "The crystal has moments on Ir, which has no U, and in our tests on such compounds the gap in r²SCAN+U was typically a third of HSE06's."]}, "run_times": {"this_property": ["r²SCAN+U relaxation in a fixed cell, 4 runs (30 atoms, 144 k-points, spin-polarised): from 23 s (1 step) to 43 s (4 steps) on 16 vCPUs (AMD EPYC), summing to 2.1 min.", "r²SCAN+U relaxation in a fixed cell (30 atoms, 144 k-points, spin-polarised, 5 steps): 32 s on 16 vCPUs (AMD EPYC).", "r²SCAN+U single point with band energies, 3 runs (30 atoms, 144 k-points, spin-polarised): from 21 s (bands at 20 k-points) to 32 s (bands at 43 k-points) on 16 vCPUs (AMD EPYC), summing to 76 s.", "Together these used 62 vCPU-minutes."]}}